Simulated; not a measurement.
{"formula": "Tl3WO7", "space_group": "Cmcm", "property": "electric field gradients and quadrupole couplings", "method": {"name": "r²SCAN", "program": "dft", "known_error": "In our tests on 74 crystals, 83 quadrupole couplings of various elements lay typically 10% from the measured ones, and within 25% four times in five, though small ones can be far off."}, "notes": ["The gradients are for atoms at rest. Vzz is the tensor's principal value of largest size. A coupling is the size of eQVzz/h, for the isotope's tabulated quadrupole moment Q (Stone, IAEA, INDC(NDS)-0833, 2021). A site's number counts its element's sites in the structure's order.", "Spin–orbit coupling is left out, which can move the gradients at and beside Tl and W. In our tests it moved some heavy elements' by next to nothing, and Bi's in Bi₂Se₃ by over half.", "We haven't compared a gradient at Tl1, Tl2 and W with measurement, so the known error doesn't cover it."], "caution": "Some of these results are doubtful; see the notes after them.", "values": {"sites": {"Tl1": {"Vzz_1e21_V_per_m2": 19.2, "asymmetry": 0.28}, "Tl2": {"Vzz_1e21_V_per_m2": 26.4, "asymmetry": 0.88}, "W": {"Vzz_1e21_V_per_m2": -4.15, "asymmetry": 0.99}, "O1": {"Vzz_1e21_V_per_m2": 2.16, "asymmetry": 0.07, "Vzz_axis": "towards a neighbouring W", "isotope": "17O", "quadrupole_coupling_size_MHz": 1.34, "highest_NQR_line_MHz": 0.401}, "O2": {"Vzz_1e21_V_per_m2": -2.96, "asymmetry": 0.91, "Vzz_axis": "along c", "isotope": "17O", "quadrupole_coupling_size_MHz": 1.83, "highest_NQR_line_MHz": 0.492}, "O3": {"Vzz_1e21_V_per_m2": 4.65, "asymmetry": 0.77, "Vzz_axis": "along c", "isotope": "17O", "quadrupole_coupling_size_MHz": 2.88, "highest_NQR_line_MHz": 0.791}, "O4": {"Vzz_1e21_V_per_m2": 4.44, "asymmetry": 0.5, "Vzz_axis": "along c", "isotope": "17O", "quadrupole_coupling_size_MHz": 2.75, "highest_NQR_line_MHz": 0.79}}}, "structure": {"cell": {"a": 10.708, "b": 7.563, "c": 7.536}, "sites": [["Tl", "4c", 0, 0.4746, 0.25], ["Tl", "8d", 0.25, 0.25, 0], ["W", "4c", 0, 0.9959, 0.25], ["O", "4a", 0, 0, 0], ["O", "8e", 0.3584, 0, 0], ["O", "8g", 0.1237, 0.1892, 0.25], ["O", "8g", 0.1289, 0.8288, 0.25]], "relaxed_in": "r²SCAN", "starting_structure": "a calculated one from the Alexandria database"}, "ground_state": {"method": "r²SCAN", "program": "dft", "energy_above_hull_meV_per_atom": 39, "magnetic_order": "none"}, "notes_on_the_results": {"notes": ["By Löwdin's projections, O2's p orbital along the axis of Vzz holds 1.65 electrons, and the two across it 1.58 each on average; O3's p orbital along the axis of Vzz holds 1.58 electrons, and the two across it 1.67 each on average; O4's p orbital along the axis of Vzz holds 1.57 electrons, and the two across it 1.65 each on average. These counts move charge from anions to cations, so they compare only between sites with like neighbours, and to about 0.03 electron. In our tests an imbalance of under 0.2 electron followed the gradient poorly.", "At Tl1, Tl2 and W, a coarser mesh of k-points may change the gradient by up to a quarter, or by 0.04 × 10²¹ V/m² where it is small.", "Where the asymmetry is near 1, Vzz's sign and axis say little."]}, "run_times": {"this_property": ["r²SCAN single point with electric field gradients, 2 runs (22 atoms): 15 s (300 k-points) and 21 s (576 k-points) on 16 vCPUs (Intel Xeon).", "r²SCAN single point (22 atoms, 300 k-points): 17 s on 16 vCPUs (Intel Xeon).", "Together these used 14 vCPU-minutes."]}}